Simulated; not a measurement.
{"formula": "AgAl7", "space_group": "Fmmm", "property": "optical response and colour of a metal", "method": {"name": "r²SCAN", "program": "dft", "known_error": "In our tests on 21 metals, its reflectance near 633 nm missed the measured one by 4 percentage points in the median, but by 19 to 28 in copper, TiN and AuAl₂, and in an earlier test by 38 in VN."}, "notes": ["The spectrum is that of independent particles, without local fields or spin–orbit coupling. The free electrons' damping isn't calculated, but taken as 0.1 eV. The transitions between bands are smeared by 0.1 eV, and their lifetimes, which would smooth peaks and dips, are left out.", "A reflectance is a flat surface's at normal incidence, and the colour is that of its mirror reflection in daylight. They and ε are means over polarisations. The film is free-standing and has that mean ε, and the sunlight is AM1.5G. The sphere is far smaller than the wavelength, and a value for a range is a mean over photon energy. The dip is the lowest clear local minimum from 390 to 750 nm, and its place is only rough.", "The lowest plasmon is taken as the first energy at which ε₁ rises through zero with an ε₂ under 2, or under 5 if that zero is sharp. The strongest peak of energy loss can lie far higher. Over 8 eV ε₁ often grazes zero, so the plasmon can be many eV wide, and another zero could have counted. Its energy hasn't been tested against measurement."], "caution": "The crystal's structure or ground state is in some doubt; see the notes after the results.", "structure": {"cell": {"a": 5.663, "b": 8.118, "c": 11.281}, "sites": [["Ag", "4a", 0, 0, 0], ["Al", "4b", 0, 0, 0.5], ["Al", "8i", 0, 0, 0.2512], ["Al", "16j", 0.25, 0.25, 0.1264]], "relaxed_in": "r²SCAN", "starting_structure": "a calculated one from the Alexandria database"}, "values": {"unscreened_plasma_energy_of_free_electrons_eV": 9.36, "least_unscreened_plasma_energy_over_polarisations_eV": 8.87, "polarisation_of_plasmon_and_onset": "along b", "lowest_plasmon_eV": 15.67, "interband_onset_eV": null, "reflectance_percent": {"450 nm": 85, "550 nm": 84, "633 nm": 82, "650 nm": 81}, "permittivity_at_633_nm": {"ε1": -37, "ε2": 33}, "dip_in_reflectance": {"wavelength_nm": 670, "reflectance_percent": 81}, "interband_ε2": {"0.5 eV": 227, "0.75 eV": 107, "1 eV": 56, "1.25 eV": 31, "1.5 eV": 24, "2 eV": 31, "3 eV": 9.9, "5 eV": 2.0}, "plasmonic_quality_−ε1/ε2_at_633_nm": 1.1, "colour_CIELAB": {"L*": 93, "a*": -1, "b*": -1, "C*": 1}, "sunlight_absorbed_by_an_opaque_piece_percent": 13, "daylight_through_a_10_nm_film_percent": 9, "width_of_hyperbolic_range_eV": 0.0, "absorption_of_a_small_sphere_in_water_um2_per_um3": {"400 to 700 nm": 4.6, "700 to 1350 nm": 1.2}, "mean_interband_ε2_from_800_to_2500_nm": 76}, "ground_state": {"method": "r²SCAN", "program": "dft", "energy_above_hull_meV_per_atom": 43, "magnetic_order": "none"}, "notes_on_the_results": {"notes": ["The free electrons' plasma energy is 9.36 eV (8.9 along a, 10.2 along b and 8.9 along c). The plasmon is given for light polarised along b, where the crystal conducts best. With the transitions between bands, the lowest plasmon lies at 15.67 eV, where that polarisation's ε₁ rises through zero and ε₂, with the free electrons' part, is 0.21.", "Up to 8 eV, the mean ε₂ of the transitions between bands has a local peak of 33 at 1.9 eV. For light polarised along b, the ε₂ of the transitions between bands is already over 1 at 0.3 eV, the lowest energy that is looked at, so no onset is given. A clear window, in which it stays under 1 just above the plasmon, is looked for only where the plasmon lies under 5 eV.", "The absorption of a small sphere of it in water has no strong, clear peak between 0.5 and 5 eV, but rises to 45 μm² per μm³ by 5 eV. The sphere's plasmon needs ε₁ near −3.5 and a small ε₂.", "The remaining notes are on the crystal's structure and ground state.", "Another structure of this formula, one from Alexandria in space group R-3m, lies 35 meV per atom below the crystal."]}, "run_times": {"this_property": ["r²SCAN single point with independent-particle optics (8 atoms, 480 k-points, 240-point k-mesh for the optics, 64 bands, k·p interpolation between the k-points): 1.8 min on 4 vCPUs (Intel Xeon)."]}}